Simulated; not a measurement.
{"formula": "MgAl2TeSe3", "space_group": "P1", "property": "lattice thermal conductivity", "of": {"temperature_K": 300}, "method": {"name": "the phonons' Boltzmann equation with three-phonon, four-phonon and isotope scattering, and wave-like tunnelling between branches, on forces from r²SCAN+rVV10", "program": "The DFT code, phono3py 4.13 and FourPhonon 1.3, with our own scripts for the force constants", "known_error": "In our test of r²SCAN near 300 K on 44 crystals that are bonded in three dimensions, it lay typically 13% above single crystals' measured values and 50% above polycrystals', and one in ten was off by a factor of 2."}, "notes": ["Te and Se are ordered here on sites with like surroundings, over which a real sample may mix them at random. The conductivity is the ordered model's. Scattering by disorder is left out, so the disordered alloy's may be several times lower, above all where it mixes unlike masses.", "The conductivity is a mean over directions, for the perfect lattice as it is at 0 K, whether or not that survives to this temperature.", "The force constants were fitted to the forces in 296 randomly displaced supercells, with Born charges found by perturbation theory with r²SCAN.", "The strongest bonds set the cubic forces' share, which says little of a loosely held atom.", "The carriers' medians are weighted by the heat that each mode carries, and that of the free path needn't be the product of the other two. These medians follow whichever modes still carry the heat, so more scattering can raise them.", "Branches are counted from the lowest at each wavevector.", "The phonons' mesh has 1,573 wavevectors, and a listed mode's share of the heat is that of all its equivalent wavevectors together. The modes nearest Γ also stand for the longer waves that the mesh misses, so their shares, and those of the lowest frequencies, depend on the mesh.", "Tunnelling between branches is in the conductivity, and is left out of the shares of the heat and of the medians.", "The grains' walls are taken to scatter every phonon. The values by axis within one grain include tunnelling.", "An element's sites are numbered in the order in which the structure lists them.", "Wavevectors q are in the reciprocal axes of the conventional cell.", "The values leave out spin–orbit coupling.", "The remaining notes are on the crystal's structure and ground state.", "The gap in r²SCAN+rVV10 is typically 20 to 30% too narrow, by our tests."], "values": {"conductivity_W_per_m_K": 7.3, "conductivity_by_axis_W_per_m_K": {"a": 6.4, "b": 6.6, "c": 8.5}, "principal_conductivities_W_per_m_K": [6.2, 6.6, 9.0], "isotopically_pure_conductivity_W_per_m_K": 7.5, "conductivity_in_100_nm_grains_W_per_m_K": 3.9, "conductivity_by_axis_within_one_100_nm_grain_W_per_m_K": {"a": 3.4, "b": 3.6, "c": 4.4}, "frequency_below_which_heat_is_carried_in_100_nm_grains_cm-1": {"50%": 51, "90%": 108}, "percent_of_heat_by_the_lowest_three_branches_in_100_nm_grains": 69, "lattice_thermal_diffusivity_mm2_per_s": 5.2, "isochoric_heat_capacity_MJ_per_m3_K": 1.4, "heat_carriers": {"median_free_path_nm": 90, "median_speed_km_per_s": 2.2, "median_lifetime_ps": 37, "percent_of_heat_capacity_that_carries_half_the_heat": 1.3}, "frequency_below_which_heat_is_carried_cm-1": {"50%": 40, "90%": 96}, "percent_of_heat_by_frequency_cm-1": {"0 to 20": 19, "20 to 40": 32, "40 to 60": 26, "60 to 80": 8, "80 to 100": 6, "100 to 120": 5, "over 120": 4}, "percent_of_heat_by_branch": {"1": 32, "2": 29, "3": 20, "4": 3, "5": 2, "6": 3, "7 to 21": 11}, "modes_that_carry_the_most_heat": [{"branch": 1, "at": "q = (1/13, 0, 0)", "equivalent_wavevectors": 2, "frequency_cm-1": 9, "speed_km_per_s": 3.1, "lifetime_ps": 330, "percent_of_heat": 2.1}, {"branch": 1, "at": "q = (0, 1/11, 0)", "equivalent_wavevectors": 2, "frequency_cm-1": 12, "speed_km_per_s": 2.9, "lifetime_ps": 230, "percent_of_heat": 1.5}, {"branch": 3, "at": "q = (1/13, 0, 0)", "equivalent_wavevectors": 2, "frequency_cm-1": 20, "speed_km_per_s": 4.0, "lifetime_ps": 120, "percent_of_heat": 1.2}, {"branch": 2, "at": "q = (0, 1/11, −1/11)", "equivalent_wavevectors": 2, "frequency_cm-1": 15, "speed_km_per_s": 2.7, "lifetime_ps": 220, "percent_of_heat": 1.1}, {"branch": 3, "at": "q = (0, 1/11, 0)", "equivalent_wavevectors": 2, "frequency_cm-1": 23, "speed_km_per_s": 3.9, "lifetime_ps": 96, "percent_of_heat": 1.1}, {"branch": 2, "at": "q = (1/13, 0, 0)", "equivalent_wavevectors": 2, "frequency_cm-1": 13, "speed_km_per_s": 2.8, "lifetime_ps": 190, "percent_of_heat": 1.0}, {"branch": 1, "at": "q = (0, 0, 1/11)", "equivalent_wavevectors": 2, "frequency_cm-1": 15, "speed_km_per_s": 2.8, "lifetime_ps": 180, "percent_of_heat": 1.0}, {"branch": 3, "at": "q = (0, 0, 1/11)", "equivalent_wavevectors": 2, "frequency_cm-1": 20, "speed_km_per_s": 3.7, "lifetime_ps": 100, "percent_of_heat": 1.0}], "heat_capacity_weighted_anharmonic_linewidth_percent_of_frequency": 0.75, "cubic_forces_at_classical_thermal_displacements_percent_of_harmonic": 18, "four_phonon_percent_of_heat_carrying_phonons_scattering": 8, "tunnelling_percent_of_conductivity": 1}, "structure": {"cell": {"a": 5.813, "b": 5.918, "c": 6.777, "alpha": 114.17, "beta": 114.57, "gamma": 91.13}, "sites": [["Mg", "1a", 0, 0, 0], ["Al", "1a", 0.2155, 0.739, 0.4786], ["Al", "1a", 0.4734, 0.5148, 0.9916], ["Te", "1a", 0.5923, 0.1392, 0.7078], ["Se", "1a", 0.1052, 0.6082, 0.7261], ["Se", "1a", 0.372, 0.4054, 0.2553], ["Se", "1a", 0.8476, 0.8663, 0.2523]], "relaxed_in": "r²SCAN+rVV10", "starting_structure": "a calculated one from the Open Quantum Materials Database"}, "ground_state": {"method": "r²SCAN+rVV10", "program": "dft", "energy_above_hull_meV_per_atom": 11, "magnetic_order": "none"}, "notes_on_the_results": {"notes": ["The direction of the lowest principal value lies 19° from the normal to b and c.", "The conductivity would be 9% higher without four-phonon scattering, and 1% lower in the relaxation-time approximation.", "Our own correction for the longest sound waves, which phono3py's mesh samples poorly, gives 10% of the conductivity.", "By the fitted force constants, the lowest optical mode at Γ is 73 cm⁻¹, with 49% of its kinetic energy on Se (23% on Se1 and 15% on Se3) and 38% on Te; and the lowest mode of the waves that double the cell, at q = (0, 1/2, 1/2), is 39 cm⁻¹, with 44% of its kinetic energy on Se (20% on Se2 and 20% on Se3), 40% on Te and 11% on Al. Under 40 cm⁻¹ the fit can be off by tens of cm⁻¹, and can hide a weak instability. A mode can be low because its atoms are heavy, so these shares needn't show which atom is held most loosely.", "A separate calculation of its harmonic spectrum, by frozen waves, found no imaginary mode at its own wavevectors."]}, "run_times": {"this_property": ["Drawing of randomly displaced supercells: 1 s on 4 vCPUs (AMD EPYC).", "r²SCAN+rVV10 single point, 194 runs: from 5 s (28 atoms, 9 k-points) to 19 s (35 atoms, 9 k-points) on 16 vCPUs, summing to 30 min.", "r²SCAN+rVV10 single point, 106 runs: from 11 s (21 atoms, 9 k-points) to 22 s (21 atoms, 12 k-points) on 4 vCPUs (AMD EPYC), summing to 28 min.", "r²SCAN DFPT permittivity and Born charges with their ground state (7 atoms, 100 k-points, further k-points of its own for the field's response): 27 s on 16 vCPUs (AMD EPYC).", "phono3py and FourPhonon, phonon Boltzmann transport with three-phonon scattering and randomly sampled four-phonon processes, after a fit of force constants to given forces (7 atoms, 1,573 three-phonon q-points): 9.8 min on 16 vCPUs (AMD EPYC).", "Together these used 13 vCPU-hours."]}}